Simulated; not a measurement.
{"formula": "Pr2InGe2", "space_group": "P4/mbm", "property": "Bader charges", "method": {"name": "r²SCAN, with Bader's analysis of the density", "program": "our DFT code", "known_error": "In our tests on ten compounds of lanthanides with 4f in the core, our DFT code's charge on the lanthanide was 0.03 to 0.08 e higher than VASP's, and no other element's differed by more."}, "notes": ["A Bader charge is not an oxidation state: in a salt it's usually smaller, and in an alloy it also counts how the atoms share the space.", "Our own script averages the atoms' charges, and gives any maximum of the density on a bond between two like atoms of a non-metal or metalloid to those atoms.", "Electrons between the atoms, as in an electride, count as an atom's unless the density has a maximum there.", "The remaining notes are on the crystal's structure and ground state.", "Pr is calculated as trivalent, with its 4f electrons held in the core, so their moment and levels are left out. Its PAW file is pslibrary's, regenerated with an added f projector that was set by agreement with VASP."], "values": {"mean_charges_e": {"Pr": 1.39, "In": -0.38, "Ge": -1.2}, "mean_basin_volumes_Å3": {"Pr": 22.5, "In": 29.3, "Ge": 26.3}}, "structure": {"cell": {"a": 7.609, "c": 4.386}, "sites": [["Pr", "4g", 0.1805, 0.6805, 0], ["In", "2b", 0, 0, 0.5], ["Ge", "4h", 0.3834, 0.8834, 0.5]], "relaxed_in": "r²SCAN", "starting_structure": "a measured one from the Crystallography Open Database"}, "ground_state": {"method": "r²SCAN", "program": "our DFT code", "energy_above_hull_meV_per_atom": 0, "magnetic_order_without_4f_moments": "none"}, "run_times": {"this_property": ["Our DFT code, r²SCAN single point with Bader charges (10 atoms, 350 k-points): 29 s on 4 vCPUs (AMD EPYC)."]}}